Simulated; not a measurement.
{"material": "amorphous Dy₀.₈Al₀.₂O₁.₀₉N₀.₂₇ on InGaAs₂", "family": "amorphous insulators on silicon, germanium and other cubic channels", "design": {"channel": "InGaAs2", "host": "Dy", "guest": "Al", "share": 0.2, "nitrogen": 0.2}, "what": "one periodic stack of amorphous Dy₀.₈Al₀.₂O₁.₀₉N₀.₂₇ and InGaAs₂(001), with two interfaces", "formula": "Al12Dy48Ga24In24As40N18O75", "method": "A stack is periodic, with two abrupt interfaces on InGaAs₂(001), and has no native oxide, interlayer, hydrogen or fixed charge. Both of the channel's faces end in Ga and In. The insulator has just enough extra anions to take the electrons of the faces' cut bonds. The channel is an unstrained, ordered cell of eight atoms, and not a random alloy. The insulator was melted and quenched between the faces by the learned potential PET-MAD, with every mass set to 25 u, under restraints that keep the channel whole, its back bonds free of anions, the anions apart and the film unpolarised. Then r²SCAN relaxed it for up to about eight steps at one k-point, with the channel's inner planes held, and lined up the two sides by the potentials at their atoms. The insulator's edges are medians over 6 cells of the glass alone, which PET-MAD quenched and r²SCAN relaxed. They are from PBE0 with 1/ε∞ of exact exchange, in one snapshot of PET-MAD's zero-point and 300 K vibrations. The channel's edges are HSE06's at r²SCAN's lattice, with the valence edge raised as spin–orbit coupling raises r²SCAN's. The code is our DFT code, but for the channel's lattice and spin–orbit shift and the glass's ε∞, which are VASP's.", "check_against_measurements": {"summary": "This method failed its check, against internal photoemission from one group on 12 channels and photoemission from seven groups on silicon. Between channels, a change in the insulator's conduction edge over the channel's valence edge was 0.68 eV off (root mean square), where 0.5 was allowed and predicting no change gives 0.70. A change of insulator was 0.69 eV off for electrons, against 0.64, and 0.87 for holes, against 0.92. Without silica, both were about twice as far off as predicting no change. Against internal photoemission, the conduction edges of insulators other than silica lay 0.5 eV too low on silicon, on average, and 0.5 eV too high on germanium. Barriers for holes were 0.7 eV too high on average, and Al₂O₃'s and HfO₂'s on silicon 0.9 to 2.3 eV too high. Nine of the alloy channels weren't compared, SiGe among them. The channel's gap, which the barrier for electrons subtracts, is unchecked, as are the density, the permittivity and the bonds.", "properties": {}}, "known_limit": "Where our DFT code holds a lanthanide's 4f shell in the core, it uses pslibrary's PAW files with an added f projector. That projector was set by agreement with VASP, so a repeat in VASP isn't wholly independent.", "caveats": ["The potential feels no long-range field, and it sets where the ions near the interface end up, and so the interface's dipole. Melting eight pairs again in r²SCAN moved their mean barriers by up to 0.7 eV, and the standard errors leave that out.", "A stack has a gap if r²SCAN gives it over 0.3 eV at its one k-point. The others are averaged in, and the mean is unsound if they are the majority.", "The learned potential treated Dy as Y. DFT has Dy with its 4f shell in the core, so the edges leave out any 4f levels.", "By our own rule, a cell is partly crystallised if its cations' strongest Bragg peak is over half a perfect crystal's. Glassy ones have 0.15 to 0.4 of it, and some lie between.", "The hybrid's gaps of these glasses can miss those of real films by about 2 eV either way. Silica's is 9.9 eV against a measured 8.9 (Afanas'ev and Stesmans, 2000)."], "this_stack": {"electron_barrier_ev": 2.195, "hole_barrier_ev": 1.349, "r2scan_gap_at_one_k_point_ev": 1.44}, "mean_of_all_stacks": {"electron_barrier_ev": 2.223, "hole_barrier_ev": 1.313, "percent_with_a_gap": 100.0}, "partly_crystallised": false, "strongest_bragg_peak_of_the_cations": 0.262, "mean_atom_of_the_channel_faces": {"bonds_to_insulator_anions": 2.062, "bonds_to_insulator_cations": 0.062, "bonds_along_the_face": 0.0, "share_with_under_four_bonds": 0.125}, "largest_force_left_ev_angstrom": 0.103, "quench_ps": 13.8, "structure_from_learned_potential": {"lattice_angstrom": [[11.782, 0.0, 0.0], [0.0, 11.782, 0.0], [0.0, 0.0, 33.028]], "sites_fractional": [["Ga", 0.0107, 0.0464, 0.4463], ["In", 0.252, 0.2284, 0.4368], ["Ga", 0.996, 0.4965, 0.4645], ["In", 0.2731, 0.8372, 0.4535], ["Ga", 0.5246, 0.0054, 0.449], ["In", 0.7082, 0.2448, 0.4463], ["Ga", 0.486, 0.5753, 0.4533], ["In", 0.7256, 0.721, 0.4352], ["As", 0.1201, 0.3872, 0.4075], ["As", 0.4017, 0.116, 0.3987], ["As", 0.1042, 0.8901, 0.4056], ["As", 0.3669, 0.6648, 0.4037], ["As", 0.5875, 0.3937, 0.4071], ["As", 0.8774, 0.1508, 0.4032], ["As", 0.6198, 0.8803, 0.3982], ["As", 0.8884, 0.6014, 0.4047], ["Ga", 0.0054, 0.262, 0.3586], ["In", 0.249, 0.9984, 0.3564], ["Ga", 0.9961, 0.7436, 0.3592], ["In", 0.2535, 0.5064, 0.3594], ["Ga", 0.5006, 0.2572, 0.3566], ["In", 0.7598, 0.0089, 0.3568], ["Ga", 0.5003, 0.7555, 0.3557], ["In", 0.7424, 0.491, 0.3584], ["As", 0.1151, 0.125, 0.3121], ["As", 0.385, 0.375, 0.3121], ["As", 0.1151, 0.625, 0.3121], ["As", 0.385, 0.875, 0.3121], ["As", 0.6151, 0.125, 0.3121], ["As", 0.885, 0.375, 0.3121], ["As", 0.6151, 0.625, 0.3121], ["As", 0.885, 0.875, 0.3121], ["Ga", 0.0, 0.0, 0.2675], ["In", 0.25, 0.25, 0.2675], ["Ga", 0.0, 0.5, 0.2675], ["In", 0.25, 0.75, 0.2675], ["Ga", 0.5, 0.0, 0.2675], ["In", 0.75, 0.25, 0.2675], ["Ga", 0.5, 0.5, 0.2675], ["In", 0.75, 0.75, 0.2675], ["As", 0.1151, 0.375, 0.2229], ["As", 0.385, 0.125, 0.2229], ["As", 0.1151, 0.875, 0.2229], ["As", 0.385, 0.625, 0.2229], ["As", 0.6151, 0.375, 0.2229], ["As", 0.885, 0.125, 0.2229], ["As", 0.6151, 0.875, 0.2229], ["As", 0.885, 0.625, 0.2229], ["Ga", 0.0, 0.25, 0.1784], ["In", 0.25, 0.0, 0.1784], ["Ga", 0.0, 0.75, 0.1784], ["In", 0.25, 0.5, 0.1784], ["Ga", 0.5, 0.25, 0.1784], ["In", 0.75, 0.0, 0.1784], ["Ga", 0.5, 0.75, 0.1784], ["In", 0.75, 0.5, 0.1784], ["As", 0.1151, 0.125, 0.1338], ["As", 0.385, 0.375, 0.1338], ["As", 0.1151, 0.625, 0.1338], ["As", 0.385, 0.875, 0.1338], ["As", 0.6151, 0.125, 0.1338], ["As", 0.885, 0.375, 0.1338], ["As", 0.6151, 0.625, 0.1338], ["As", 0.885, 0.875, 0.1338], ["Ga", 0.0012, 0.9969, 0.0912], ["In", 0.252, 0.251, 0.0892], ["Ga", 0.0057, 0.4959, 0.0895], ["In", 0.2553, 0.7429, 0.0891], ["Ga", 0.5067, 0.9957, 0.0893], ["In", 0.7489, 0.2504, 0.0878], ["Ga", 0.5041, 0.4966, 0.088], ["In", 0.751, 0.7457, 0.087], ["As", 0.123, 0.3763, 0.0422], ["As", 0.3848, 0.1161, 0.046], ["As", 0.1091, 0.8639, 0.0458], ["As", 0.3784, 0.6107, 0.043], ["As", 0.6265, 0.3785, 0.0389], ["As", 0.8945, 0.1227, 0.0453], ["As", 0.6276, 0.884, 0.0411], ["As", 0.8869, 0.6055, 0.043], ["Ga", 0.0253, 0.2314, 0.9997], ["In", 0.2114, 0.0257, 0.0091], ["Ga", 0.9943, 0.7373, 0.0001], ["In", 0.26, 0.4662, 0.9867], ["Ga", 0.5034, 0.2364, 0.0022], ["In", 0.8037, 0.9768, 0.996], ["Ga", 0.493, 0.7541, 0.0071], ["In", 0.8182, 0.4605, 0.9855], ["O", 0.0592, 0.6253, 0.4877], ["Dy", 0.2273, 0.1605, 0.8304], ["Dy", 0.4556, 0.9351, 0.6964], ["N", 0.2824, 0.9981, 0.7186], ["Dy", 0.3776, 0.4647, 0.6822], ["Al", 0.0831, 0.7657, 0.7782], ["Al", 0.8688, 0.1827, 0.5865], ["O", 0.7352, 0.3692, 0.8305], ["O", 0.3217, 0.3362, 0.6353], ["N", 0.4122, 0.9233, 0.4799], ["Dy", 0.6436, 0.4772, 0.6042], ["O", 0.7212, 0.3494, 0.4994], ["O", 0.2233, 0.9825, 0.8135], ["O", 0.8691, 0.1528, 0.6377], ["Dy", 0.536, 0.4977, 0.9579], ["Dy", 0.7397, 0.2113, 0.9392], ["N", 0.1011, 0.622, 0.5908], ["O", 0.8239, 0.7478, 0.6466], ["N", 0.0578, 0.1879, 0.7921], ["O", 0.131, 0.1885, 0.8863], ["Dy", 0.9912, 0.7964, 0.5061], ["O", 0.4109, 0.2999, 0.712], ["Al", 0.1563, 0.6778, 0.6393], ["N", 0.7989, 0.5342, 0.5661], ["Dy", 0.7679, 0.9161, 0.8639], ["Dy", 0.9985, 0.2516, 0.6745], ["Dy", 0.7104, 0.3812, 0.7027], ["Al", 0.477, 0.2095, 0.8691], ["O", 0.5732, 0.6507, 0.5768], ["O", 0.5573, 0.5686, 0.8968], ["O", 0.4985, 0.5781, 0.6496], ["O", 0.7753, 0.4771, 0.7586], ["N", 0.6332, 0.0972, 0.4797], ["O", 0.8428, 0.048, 0.9392], ["Dy", 0.868, 0.9097, 0.6135], ["O", 0.0698, 0.736, 0.8313], ["Dy", 0.2264, 0.8647, 0.5803], ["O", 0.2165, 0.4149, 0.5477], ["O", 0.8406, 0.2486, 0.7162], ["O", 0.3965, 0.8232, 0.89], ["O", 0.6104, 0.332, 0.6503], ["O", 0.1187, 0.1426, 0.4688], ["Al", 0.7531, 0.2289, 0.85], ["O", 0.1554, 0.2986, 0.7144], ["Al", 0.107, 0.0905, 0.5983], ["O", 0.5135, 0.777, 0.7333], ["Dy", 0.2483, 0.8103, 0.8485], ["N", 0.0004, 0.6459, 0.7602], ["Dy", 0.8132, 0.6546, 0.7885], ["O", 0.3985, 0.3359, 0.8806], ["O", 0.8786, 0.8232, 0.9751], ["Dy", 0.1633, 0.4341, 0.6139], ["O", 0.0165, 0.191, 0.5724], ["O", 0.7865, 0.0789, 0.5597], ["Dy", 0.4733, 0.9545, 0.9273], ["O", 0.6265, 0.865, 0.5436], ["O", 0.7386, 0.5327, 0.6613], ["Dy", 0.6168, 0.1056, 0.7851], ["Dy", 0.7676, 0.0626, 0.6873], ["Dy", 0.7563, 0.5104, 0.8801], ["O", 0.5076, 0.1254, 0.5678], ["O", 0.9192, 0.3148, 0.9663], ["N", 0.7947, 0.1362, 0.8078], ["N", 0.1283, 0.1359, 0.9693], ["O", 0.8094, 0.7811, 0.4852], ["O", 0.216, 0.814, 0.6448], ["Dy", 0.9927, 0.6768, 0.8952], ["Dy", 0.3688, 0.0667, 0.5268], ["N", 0.01, 0.4292, 0.6537], ["O", 0.6274, 0.1897, 0.8773], ["Al", 0.215, 0.9331, 0.7623], ["O", 0.5167, 0.4986, 0.7702], ["O", 0.2307, 0.5562, 0.6583], ["Al", 0.6541, 0.4504, 0.7909], ["N", 0.0584, 0.9001, 0.7507], ["Dy", 0.2774, 0.2389, 0.9308], ["Dy", 0.1972, 0.6087, 0.5336], ["Dy", 0.0133, 0.3468, 0.9034], ["O", 0.393, 0.1102, 0.8978], ["Dy", 0.4769, 0.2406, 0.6219], ["Al", 0.831, 0.4082, 0.5332], ["Dy", 0.4274, 0.336, 0.7735], ["O", 0.3944, 0.8439, 0.975], ["O", 0.9483, 0.9715, 0.8583], ["N", 0.6207, 0.9966, 0.7305], ["Al", 0.639, 0.8521, 0.7571], ["O", 0.7035, 0.9716, 0.6371], ["O", 0.5981, 0.6616, 0.4796], ["Dy", 0.285, 0.1753, 0.6882], ["Dy", 0.6521, 0.2156, 0.5384], ["Dy", 0.3991, 0.6544, 0.7654], ["Dy", 0.9216, 0.7816, 0.7086], ["Dy", 0.8752, 0.3053, 0.7798], ["Dy", 0.0937, 0.5224, 0.7118], ["O", 0.8453, 0.5802, 0.9384], ["Dy", 0.6596, 0.7024, 0.6772], ["O", 0.4473, 0.0756, 0.6512], ["O", 0.1545, 0.8786, 0.9073], ["N", 0.9661, 0.3898, 0.5045], ["O", 0.8727, 0.8131, 0.5574], ["O", 0.6313, 0.8723, 0.9107], ["Dy", 0.3673, 0.5281, 0.8797], ["N", 0.646, 0.8716, 0.8133], ["N", 0.1351, 0.128, 0.6508], ["Dy", 0.1168, 0.9521, 0.6769], ["O", 0.5959, 0.6625, 0.9783], ["O", 0.6941, 0.4006, 0.94], ["O", 0.3192, 0.2427, 0.4986], ["O", 0.1945, 0.7998, 0.5162], ["N", 0.7511, 0.7547, 0.736], ["Dy", 0.5533, 0.9605, 0.6], ["O", 0.2118, 0.6368, 0.8814], ["O", 0.8547, 0.2534, 0.8876], ["O", 0.0857, 0.6856, 0.9592], ["Al", 0.1314, 0.3023, 0.7667], ["O", 0.3992, 0.9119, 0.5651], ["O", 0.0553, 0.9482, 0.6039], ["Dy", 0.0376, 0.0264, 0.9122], ["N", 0.8028, 0.7281, 0.8767], ["O", 0.3477, 0.6936, 0.5778], ["O", 0.6237, 0.3028, 0.764], ["N", 0.9678, 0.5016, 0.8642], ["Dy", 0.3895, 0.3926, 0.5266], ["O", 0.2499, 0.3295, 0.7986], ["O", 0.7941, 0.3041, 0.5725], ["O", 0.2853, 0.5307, 0.7376], ["O", 0.5807, 0.1428, 0.9668], ["Dy", 0.9126, 0.5813, 0.6237], ["O", 0.2174, 0.0658, 0.563], ["Dy", 0.966, 0.0316, 0.797], ["Dy", 0.7639, 0.9612, 0.5088], ["O", 0.6712, 0.5794, 0.8228], ["Dy", 0.2585, 0.7417, 0.94], ["O", 0.403, 0.6588, 0.8305], ["O", 0.3573, 0.5693, 0.9453], ["O", 0.3883, 0.559, 0.4988], ["O", 0.5295, 0.3565, 0.567], ["Dy", 0.0856, 0.5426, 0.816], ["Dy", 0.7378, 0.7365, 0.9427], ["Al", 0.4637, 0.6849, 0.613], ["O", 0.9465, 0.9725, 0.4895], ["O", 0.0342, 0.4167, 0.7688], ["O", 0.1756, 0.3924, 0.9349], ["O", 0.0388, 0.6743, 0.6735], ["Dy", 0.1034, 0.2684, 0.5193], ["O", 0.5085, 0.8089, 0.6414], ["O", 0.242, 0.78, 0.7768], ["Dy", 0.7299, 0.6931, 0.5398], ["Dy", 0.4664, 0.773, 0.5263], ["Dy", 0.5657, 0.7322, 0.8562], ["O", 0.4519, 0.182, 0.8164], ["O", 0.4018, 0.338, 0.9741], ["O", 0.9194, 0.9526, 0.6807]]}, "structure_after_r2scan": {"lattice_angstrom": [[11.782, 0.0, 0.0], [0.0, 11.782, 0.0], [0.0, 0.0, 33.028]], "sites_fractional": [["Ga", 0.0047, 0.0374, 0.4464], ["In", 0.2465, 0.2225, 0.4379], ["Ga", 0.9884, 0.4901, 0.4642], ["In", 0.2652, 0.8309, 0.4539], ["Ga", 0.5175, 0.0003, 0.4495], ["In", 0.7019, 0.2371, 0.4468], ["Ga", 0.4804, 0.5653, 0.4542], ["In", 0.7188, 0.7129, 0.4358], ["As", 0.1175, 0.3835, 0.408], ["As", 0.3982, 0.1153, 0.3988], ["As", 0.1016, 0.8865, 0.4043], ["As", 0.366, 0.6614, 0.404], ["As", 0.5851, 0.3882, 0.4064], ["As", 0.8742, 0.1482, 0.4038], ["As", 0.6172, 0.8766, 0.3991], ["As", 0.8846, 0.5997, 0.4041], ["Ga", 0.0034, 0.2593, 0.359], ["In", 0.2477, 0.9967, 0.3567], ["Ga", 0.9934, 0.7422, 0.3594], ["In", 0.2521, 0.5046, 0.3602], ["Ga", 0.4981, 0.2548, 0.3565], ["In", 0.7573, 0.0062, 0.3577], ["Ga", 0.4988, 0.7535, 0.3561], ["In", 0.7401, 0.4882, 0.3585], ["As", 0.1151, 0.125, 0.3121], ["As", 0.385, 0.375, 0.3121], ["As", 0.1151, 0.625, 0.3121], ["As", 0.385, 0.875, 0.3121], ["As", 0.6151, 0.125, 0.3121], ["As", 0.885, 0.375, 0.3121], ["As", 0.6151, 0.625, 0.3121], ["As", 0.885, 0.875, 0.3121], ["Ga", 0.0, 0.0, 0.2675], ["In", 0.25, 0.25, 0.2675], ["Ga", 0.0, 0.5, 0.2675], ["In", 0.25, 0.75, 0.2675], ["Ga", 0.5, 0.0, 0.2675], ["In", 0.75, 0.25, 0.2675], ["Ga", 0.5, 0.5, 0.2675], ["In", 0.75, 0.75, 0.2675], ["As", 0.1151, 0.375, 0.2229], ["As", 0.385, 0.125, 0.2229], ["As", 0.1151, 0.875, 0.2229], ["As", 0.385, 0.625, 0.2229], ["As", 0.6151, 0.375, 0.2229], ["As", 0.885, 0.125, 0.2229], ["As", 0.6151, 0.875, 0.2229], ["As", 0.885, 0.625, 0.2229], ["Ga", 0.0, 0.25, 0.1784], ["In", 0.25, 0.0, 0.1784], ["Ga", 0.0, 0.75, 0.1784], ["In", 0.25, 0.5, 0.1784], ["Ga", 0.5, 0.25, 0.1784], ["In", 0.75, 0.0, 0.1784], ["Ga", 0.5, 0.75, 0.1784], ["In", 0.75, 0.5, 0.1784], ["As", 0.1151, 0.125, 0.1338], ["As", 0.385, 0.375, 0.1338], ["As", 0.1151, 0.625, 0.1338], ["As", 0.385, 0.875, 0.1338], ["As", 0.6151, 0.125, 0.1338], ["As", 0.885, 0.375, 0.1338], ["As", 0.6151, 0.625, 0.1338], ["As", 0.885, 0.875, 0.1338], ["Ga", 0.0011, 0.9967, 0.0903], ["In", 0.2522, 0.2504, 0.0884], ["Ga", 0.006, 0.4953, 0.0886], ["In", 0.2554, 0.7425, 0.0884], ["Ga", 0.507, 0.9949, 0.0885], ["In", 0.7493, 0.2498, 0.0874], ["Ga", 0.5039, 0.4965, 0.0871], ["In", 0.7516, 0.7446, 0.0863], ["As", 0.121, 0.3742, 0.0411], ["As", 0.3856, 0.1152, 0.0451], ["As", 0.1084, 0.8633, 0.0451], ["As", 0.3759, 0.6076, 0.0419], ["As", 0.6267, 0.3793, 0.039], ["As", 0.893, 0.1212, 0.0447], ["As", 0.6275, 0.8818, 0.04], ["As", 0.8857, 0.6039, 0.0422], ["Ga", 0.0228, 0.229, 0.9984], ["In", 0.2108, 0.0267, 0.0085], ["Ga", 0.9937, 0.7359, 0.9991], ["In", 0.2572, 0.462, 0.9843], ["Ga", 0.5042, 0.2379, 0.0017], ["In", 0.8018, 0.9761, 0.9945], ["Ga", 0.4934, 0.749, 0.006], ["In", 0.8163, 0.4583, 0.9839], ["O", 0.049, 0.619, 0.4876], ["Dy", 0.221, 0.1541, 0.8281], ["Dy", 0.4472, 0.9259, 0.6962], ["N", 0.2724, 0.991, 0.7173], ["Dy", 0.3617, 0.459, 0.6805], ["Al", 0.0755, 0.7593, 0.7776], ["Al", 0.8611, 0.1747, 0.5855], ["O", 0.7264, 0.3639, 0.8283], ["O", 0.3119, 0.3345, 0.6311], ["N", 0.4048, 0.9178, 0.4798], ["Dy", 0.6336, 0.47, 0.6036], ["O", 0.7088, 0.3417, 0.4992], ["O", 0.2196, 0.9758, 0.8123], ["O", 0.8616, 0.1396, 0.6361], ["Dy", 0.5324, 0.4933, 0.9558], ["Dy", 0.7397, 0.2094, 0.9373], ["N", 0.0892, 0.6181, 0.5888], ["O", 0.8127, 0.7457, 0.646], ["N", 0.052, 0.1814, 0.7907], ["O", 0.1281, 0.183, 0.8849], ["Dy", 0.9807, 0.7877, 0.509], ["O", 0.4067, 0.2921, 0.7066], ["Al", 0.1425, 0.6707, 0.6379], ["N", 0.7894, 0.5268, 0.5653], ["Dy", 0.7688, 0.9036, 0.8642], ["Dy", 0.9892, 0.2437, 0.6726], ["Dy", 0.708, 0.3764, 0.7009], ["Al", 0.4736, 0.2029, 0.8682], ["O", 0.5635, 0.6441, 0.5767], ["O", 0.5497, 0.5622, 0.8948], ["O", 0.4855, 0.567, 0.648], ["O", 0.7711, 0.4763, 0.7575], ["N", 0.6265, 0.0906, 0.48], ["O", 0.8433, 0.0452, 0.9379], ["Dy", 0.8547, 0.9106, 0.6139], ["O", 0.067, 0.7275, 0.8306], ["Dy", 0.2156, 0.8569, 0.5794], ["O", 0.201, 0.409, 0.546], ["O", 0.8365, 0.2427, 0.7146], ["O", 0.397, 0.8171, 0.8888], ["O", 0.6124, 0.3205, 0.6484], ["O", 0.1125, 0.1347, 0.4682], ["Al", 0.7453, 0.2238, 0.8478], ["O", 0.1469, 0.2917, 0.7114], ["Al", 0.0968, 0.0812, 0.597], ["O", 0.5047, 0.7653, 0.733], ["Dy", 0.2461, 0.8031, 0.8468], ["N", 0.9937, 0.6386, 0.7595], ["Dy", 0.8089, 0.6444, 0.7868], ["O", 0.3916, 0.3284, 0.8786], ["O", 0.8767, 0.8211, 0.9746], ["Dy", 0.1485, 0.4271, 0.612], ["O", 0.0082, 0.1837, 0.5711], ["O", 0.7786, 0.0692, 0.5596], ["Dy", 0.4728, 0.9463, 0.9258], ["O", 0.6149, 0.8596, 0.543], ["O", 0.7272, 0.5309, 0.6598], ["Dy", 0.6097, 0.0647, 0.7913], ["Dy", 0.7567, 0.0588, 0.6885], ["Dy", 0.7549, 0.5049, 0.878], ["O", 0.496, 0.1187, 0.5683], ["O", 0.9171, 0.311, 0.9643], ["N", 0.7865, 0.1288, 0.8058], ["N", 0.1271, 0.1352, 0.9684], ["O", 0.8028, 0.7708, 0.4858], ["O", 0.2049, 0.8053, 0.6437], ["Dy", 0.9923, 0.6665, 0.8938], ["Dy", 0.3594, 0.0591, 0.5272], ["N", 0.9945, 0.4217, 0.6514], ["O", 0.6239, 0.1846, 0.8772], ["Al", 0.2057, 0.9263, 0.7614], ["O", 0.5005, 0.4895, 0.7732], ["O", 0.215, 0.5478, 0.6562], ["Al", 0.6462, 0.4471, 0.7889], ["N", 0.0487, 0.8934, 0.7502], ["Dy", 0.2756, 0.2339, 0.9295], ["Dy", 0.1889, 0.602, 0.5325], ["Dy", 0.01, 0.3381, 0.9014], ["O", 0.3934, 0.1044, 0.8983], ["Dy", 0.4694, 0.2358, 0.6237], ["Al", 0.8199, 0.4009, 0.5324], ["Dy", 0.4332, 0.317, 0.7696], ["O", 0.3955, 0.838, 0.9734], ["O", 0.9457, 0.9676, 0.8577], ["N", 0.6102, 0.9848, 0.7308], ["Al", 0.6293, 0.8393, 0.7561], ["O", 0.6895, 0.9679, 0.6386], ["O", 0.5912, 0.6543, 0.4797], ["Dy", 0.2752, 0.1649, 0.6866], ["Dy", 0.6422, 0.2074, 0.5392], ["Dy", 0.3884, 0.6443, 0.7647], ["Dy", 0.9125, 0.7765, 0.708], ["Dy", 0.8658, 0.3003, 0.778], ["Dy", 0.0829, 0.5158, 0.7103], ["O", 0.8467, 0.577, 0.9371], ["Dy", 0.6513, 0.6981, 0.6756], ["O", 0.4377, 0.0656, 0.6505], ["O", 0.1567, 0.8772, 0.9061], ["N", 0.9541, 0.3809, 0.5028], ["O", 0.8573, 0.8094, 0.558], ["O", 0.6322, 0.8646, 0.9102], ["Dy", 0.3623, 0.522, 0.8782], ["N", 0.6368, 0.8728, 0.8126], ["N", 0.127, 0.1188, 0.6492], ["Dy", 0.1067, 0.9431, 0.6761], ["O", 0.5952, 0.6566, 0.9767], ["O", 0.6933, 0.3998, 0.9387], ["O", 0.3104, 0.2368, 0.4993], ["O", 0.187, 0.7923, 0.515], ["N", 0.7425, 0.7453, 0.7355], ["Dy", 0.5404, 0.9551, 0.6007], ["O", 0.2092, 0.6349, 0.8818], ["O", 0.8494, 0.2522, 0.8845], ["O", 0.0843, 0.6834, 0.9583], ["Al", 0.126, 0.294, 0.7639], ["O", 0.3885, 0.9046, 0.5649], ["O", 0.0439, 0.9399, 0.603], ["Dy", 0.0376, 0.0214, 0.911], ["N", 0.7998, 0.719, 0.8747], ["O", 0.3388, 0.6859, 0.5763], ["O", 0.6235, 0.3121, 0.7584], ["N", 0.9637, 0.4941, 0.8618], ["Dy", 0.3773, 0.3844, 0.5293], ["O", 0.2513, 0.3129, 0.7927], ["O", 0.7867, 0.2946, 0.5708], ["O", 0.2693, 0.5284, 0.7353], ["O", 0.5861, 0.1454, 0.9679], ["Dy", 0.8999, 0.5774, 0.6224], ["O", 0.2063, 0.0535, 0.5618], ["Dy", 0.9569, 0.0276, 0.7964], ["Dy", 0.755, 0.952, 0.5089], ["O", 0.6642, 0.5749, 0.8215], ["Dy", 0.2569, 0.738, 0.9384], ["O", 0.3953, 0.6572, 0.8298], ["O", 0.3548, 0.5649, 0.9436], ["O", 0.3808, 0.5459, 0.4983], ["O", 0.5216, 0.3471, 0.5677], ["Dy", 0.0806, 0.5357, 0.8132], ["Dy", 0.7392, 0.7309, 0.9426], ["Al", 0.4528, 0.6761, 0.6123], ["O", 0.9389, 0.9613, 0.4886], ["O", 0.0289, 0.4085, 0.7671], ["O", 0.1743, 0.3881, 0.9324], ["O", 0.0261, 0.6678, 0.6721], ["Dy", 0.0923, 0.262, 0.5182], ["O", 0.4977, 0.7999, 0.6409], ["O", 0.2342, 0.7733, 0.7756], ["Dy", 0.7187, 0.6865, 0.54], ["Dy", 0.4578, 0.7679, 0.5261], ["Dy", 0.5599, 0.7251, 0.8557], ["O", 0.4543, 0.1707, 0.8155], ["O", 0.4006, 0.3356, 0.9727], ["O", 0.9076, 0.9487, 0.6814]]}, "definitions": "The barrier for holes is the channel's valence edge less the insulator's, and that for electrons is the insulator's conduction edge less the channel's. By our own rule, the glass's valence edge passes over one filled level for every 20 anions, which in oxides usually puts it 0.2 to 0.7 eV under the highest, and with nitrogen can put it further. Its conduction edge passes over up to as many empty levels that are spread over fewer than ten atoms.", "run_times": ["r²SCAN and HSE06 on the channel's crystal in our DFT code (8 atoms): 279 s on 16 vCPUs (AMD EPYC).", "melt, quench and vibrations of the glass with PET-MAD, 6 runs (104 atoms): 2,412 to 2,528 s each on 4 vCPUs (AMD EPYC).", "r²SCAN relaxation of the glass in our DFT code, 6 runs (104 atoms): 136 to 326 s each on 16 vCPUs (AMD EPYC, Intel Xeon).", "levels of the glass in our DFT code, once with HSE06 and twice with dielectric-dependent PBE0, 6 runs (104 atoms): 237 to 625 s each on 16 vCPUs (AMD EPYC, Intel Xeon).", "melt and quench of the insulator on the channel with PET-MAD, 10 runs (241 atoms): 573 to 3,084 s each on 16 vCPUs (AMD EPYC, Intel Xeon).", "r²SCAN relaxation of the stack in our DFT code, 10 runs (241 atoms): 397 to 1,240 s each on 16 vCPUs (AMD EPYC, Intel Xeon)."]}